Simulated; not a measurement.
{"formula": "HfTiZn2", "space_group": "P4/mmm", "property": "electric field gradients and quadrupole couplings", "method": {"name": "r²SCAN", "program": "dft", "known_error": "In our tests on 74 crystals, none a known magnet or with a U, 83 quadrupole couplings lay typically 10% from the measured ones, but small ones can be far off, and in four salts with nearly degenerate d orbitals Fe's Mössbauer splittings were mostly 1.6 to 3 times too large."}, "notes": ["The gradients are for atoms at rest. Vzz is the tensor's principal value of largest size. A coupling is the size of eQVzz/h, for the isotope's tabulated quadrupole moment Q (Stone, IAEA, INDC(NDS)-0833, 2021).", "Spin–orbit coupling is left out, which can move the gradients at and beside Hf. In our tests it moved some heavy elements' by next to nothing, and Bi's in Bi₂Se₃ by over half.", "The gradients are those of the magnetic state, whose order, uneven filling of the orbitals or slight distortion can give a site a gradient or an asymmetry that the structure's symmetry forbids. Where it makes a site's atoms differ, the largest is given. An NQR line leaves out the hyperfine field of that order, which would split it.", "The remaining notes are on the crystal's structure and ground state.", "A non-collinear magnetic order, of which none was calculated, may be lower.", "r²SCAN can give a metal moments that are too large, or that the real one lacks, and can choose the wrong order."], "caution": "Some of these results are doubtful; see the notes after them.", "structure": {"cell": {"a": 4.162, "c": 3.85}, "sites": [["Hf", "1a", 0, 0, 0], ["Ti", "1c", 0.5, 0.5, 0], ["Zn", "2e", 0, 0.5, 0.5]], "relaxed_in": "r²SCAN", "starting_structure": "a calculated one from the Alexandria database"}, "values": {"sites": {"Hf": {"Vzz_1e21_V_per_m2": 2.6, "asymmetry": 0.0, "isotope": "177Hf", "quadrupole_coupling_size_MHz": 212, "highest_NQR_line_MHz": 45.4}, "Ti": {"Vzz_1e21_V_per_m2": 2.79, "asymmetry": 0.0, "isotope": "49Ti", "quadrupole_coupling_size_MHz": 16.6, "highest_NQR_line_MHz": 3.56}, "Zn": {"Vzz_1e21_V_per_m2": -3.94, "asymmetry": 0.27, "Vzz_axis": "along c", "isotope": "67Zn", "quadrupole_coupling_size_MHz": 11.6, "highest_NQR_line_MHz": 3.43}}}, "ground_state": {"method": "r²SCAN", "program": "dft", "energy_above_hull_meV_per_atom": 34, "magnetic_order": "antiferromagnetic"}, "notes_on_the_results": {"notes": ["At Hf and Ti, a coarser mesh of k-points may change the gradient by up to a quarter, or by 0.04 × 10²¹ V/m² where it is small."]}, "run_times": {"this_property": ["r²SCAN single point with electric field gradients, 2 runs (8 atoms, spin-polarised): 48 s (1,440 k-points) and 1.7 min (3,072 k-points) on 16 vCPUs (Intel Xeon)."]}}